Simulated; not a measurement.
{"material": "amorphous Hf₇₆Zr₁₇Y₇ oxynitride with 47% N", "nominal_atomic_percent": {"Hf": 29.33, "N": 28.86, "O": 32.55, "Y": 2.7, "Zr": 6.56}, "how_its_cells_were_made": "The learned potential PET-MAD-S 1.6 cooled 6 melts of about 99 atoms (starting temperature 4400 to 4500 K) at 96 to 99 K/ps, with its pressure corrected to DFT's, to 45% of their starting temperature, and then to 300 K in a few ps. VASP, in r²SCAN+rVV10 without spin, then relaxed each glass's atoms and volume at 0 K. Springs kept the hot anions from pairing. So fast a quench leaves more disorder than a real glass has, and the composition may really crystallise or unmix.", "cell": "Number 5 of 6. One cell's values scatter about the glass's.", "atoms_in_the_cell": {"Hf": 29, "N": 29, "O": 33, "Y": 3, "Zr": 7}, "structure": {"method": "A learned potential's quench, last relaxed in r²SCAN+rVV10 by our DFT code.", "cubic_cell_side_angstrom": 10.912, "positions_angstrom": {"Hf": [[3.62, 4.39, 2.28], [0.13, 5.69, 5.13], [8.66, 3.23, 5.05], [1.38, 5.23, 10.76], [10.3, 8.54, 6.62], [3.53, 7.51, 4.43], [5.33, 0.08, 5.94], [2.88, 10.86, 3.11], [9.03, 0.37, 3.34], [0.5, 0.47, 5.55], [7.76, 3.0, 8.3], [4.91, 9.69, 10.75], [5.42, 7.23, 1.87], [0.29, 10.87, 0.88], [7.42, 0.03, 9.61], [7.45, 5.58, 10.26], [8.75, 5.29, 2.53], [2.1, 8.15, 10.48], [0.22, 3.36, 7.57], [9.67, 8.39, 9.7], [6.0, 10.22, 2.74], [5.92, 2.35, 3.75], [4.95, 2.06, 8.62], [8.36, 5.89, 6.95], [2.43, 5.94, 7.38], [2.81, 10.76, 7.81], [8.52, 8.56, 1.69], [4.47, 5.07, 9.72], [7.34, 8.11, 4.72]], "N": [[4.06, 4.17, 7.81], [10.11, 4.38, 3.78], [6.85, 9.48, 6.22], [0.96, 9.93, 7.21], [3.13, 4.05, 0.23], [9.13, 10.06, 8.26], [6.38, 9.02, 1.12], [9.75, 10.07, 5.31], [1.2, 1.6, 7.21], [7.37, 1.39, 5.03], [5.28, 8.52, 3.8], [1.81, 1.2, 4.24], [5.63, 0.9, 10.45], [6.74, 1.12, 7.87], [9.27, 7.01, 5.35], [10.11, 1.8, 4.62], [4.7, 0.59, 4.04], [10.06, 1.59, 1.81], [4.88, 2.78, 1.97], [7.23, 4.02, 6.56], [7.83, 9.56, 3.36], [10.28, 9.72, 2.34], [3.94, 6.65, 6.26], [4.06, 1.3, 6.92], [1.44, 4.44, 6.34], [6.17, 3.59, 9.59], [2.76, 6.31, 9.41], [8.44, 4.33, 0.75], [4.13, 6.17, 3.06]], "O": [[9.47, 1.97, 7.55], [7.45, 3.85, 3.51], [9.77, 4.46, 6.42], [2.24, 3.74, 3.49], [2.26, 9.13, 3.89], [7.36, 6.84, 2.74], [0.3, 7.13, 10.04], [9.12, 7.46, 8.02], [7.17, 1.09, 2.39], [1.69, 6.76, 1.19], [1.94, 1.17, 1.56], [3.2, 1.26, 9.48], [8.63, 4.83, 8.8], [6.03, 6.26, 8.77], [8.39, 1.87, 10.11], [8.84, 9.89, 0.05], [6.21, 9.35, 9.23], [8.37, 7.27, 10.81], [3.3, 9.42, 9.34], [1.43, 6.75, 4.03], [0.47, 9.7, 10.0], [4.78, 3.68, 4.83], [1.78, 9.42, 1.28], [4.21, 10.79, 1.48], [0.45, 4.02, 1.26], [6.64, 6.66, 6.12], [5.71, 5.67, 0.52], [0.83, 7.05, 6.72], [0.34, 4.03, 9.44], [9.91, 7.01, 2.2], [4.03, 9.59, 6.66], [0.2, 1.38, 10.22], [4.0, 7.97, 0.51]], "Y": [[5.49, 8.1, 7.55], [6.81, 2.61, 0.71], [2.86, 2.77, 5.64]], "Zr": [[5.33, 4.92, 6.35], [10.79, 0.31, 8.55], [10.04, 2.91, 0.2], [0.79, 8.04, 2.57], [3.61, 1.79, 0.51], [0.47, 2.72, 3.11], [8.23, 0.1, 6.48]]}}, "density": {"method": "The volume that VASP's r²SCAN+rVV10 gave after the learned potential's quench.", "known_error": "It was 4% from the measured density (root mean square) in 45 oxide glasses and dense films.", "g_per_cm3": 8.97}, "thermal_conductivity": {"method": "Calculated by the harmonic theory of Allen and Feldman, in r²SCAN+rVV10 without spin, by our plane-wave PAW DFT code. That relaxed the cell's atoms again at its volume, to 0.003 eV/Å, and found its force constants by perturbation theory, at 500 eV and Γ. They were interpolated to 4×4×4 wavevectors, with the long-ranged forces of the Born charges. A mode's diffusivity sums its couplings to the others by the heat flux, and we gave that sum's delta function a Gaussian's standard deviation of 1.1 meV, which is four spacings of the lower half of the modes. The modes have Bose–Einstein statistics, and the structure is frozen at every temperature. Anharmonicity, the long free paths of sound waves, any electrons' heat and a film's interfaces are left out.", "known_error": "It usually reads low, and it failed its check on films. For about 55 bulk oxide glasses at room temperature, it gave a median 0.8 of the measured value, and 0.65 to 1.1 for eight in ten. About a quarter of those were measured as diffusivities, which we multiplied by our own heat capacities. For 19 oxide and nitride films the median was 0.8 too, but that range was 0.5 to 1.6, and it predicted the changes between one laboratory's films no better than assuming none. In–Zn and In–Ga–Zn oxides read 0.45 to 0.75, and no oxide of Hf or Zr could be checked. Other temperatures are nearly unchecked, and the cold values can be much lower still, as Si₃N₄'s was at 100 K.", "at_300_k_w_per_m_k": 0.832, "along_x_y_and_z_at_300_k_w_per_m_k": [0.863, 0.877, 0.756], "by_temperature_w_per_m_k": {"100 K": 0.423, "150 K": 0.574, "200 K": 0.688, "250 K": 0.772, "300 K": 0.832, "400 K": 0.906, "500 K": 0.947, "600 K": 0.972}}, "dielectric_response": {"method": "Perturbation theory in r²SCAN+rVV10 by our DFT code, on a shifted 2×2×2 mesh, with the ions' part from the harmonic modes at Γ. One soft mode can dominate that part in a cell.", "known_error": "These weren't themselves checked against measurements. In 356 oxide cells both constants were a median 2% above those of a method in VASP, whose static constant erred by about 25% against measured oxides. That one was 1.6 to 1.8 times too high for five of nine films with much La or Zr, and only 0.4 to 0.6 of the four highest measured constants, those of Nb₂O₅, SrTa₂O₆, LaLuO₃ and a bismuth borate.", "electronic_dielectric_constant": 6.0, "static_dielectric_constant": 26.8, "mean_born_charges_e": {"Hf": 4.87, "N": -3.35, "O": -2.76, "Y": 3.95, "Zr": 5.04}}, "run_times": ["r²SCAN+rVV10 relaxation, perturbation theory with a field and Allen–Feldman sums in our DFT code (101 atoms): 834 s on 16 vCPUs (AMD EPYC)."]}